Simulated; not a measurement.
{"formula": "MgHgS2", "space_group": "Pmc2_1", "property": "second-order optical susceptibility", "method": {"name": "r²SCAN perturbation theory to third order, for the electrons at low frequency with the ions held", "program": "The DFT code, with our own scripts for the figures over directions", "known_error": "In our tests on 17 crystals with gaps over 1.5 eV in r²SCAN, a main entry was typically 15% from the one measured with infrared light and at worst 3 times it, in NaNO₂, and small entries were far rougher."}, "notes": ["The response has local fields but no excitons, and keeps r²SCAN's own gap, which is about 1.6 eV on its k-mesh, though a mesh can miss the band edges.", "d is half of χ⁽²⁾, in Voigt's notation with x, y and z along a, b and c. Symmetry, and Kleinman's at low frequency, gives the entries that aren't listed, and all change sign in the inverted crystal.", "A powder's d is Kurtz and Perry's root mean square over orientations, which ignores phase matching. The largest d is a size, without its sign.", "The tests that give the known error had no compound of Hg.", "The values leave out spin–orbit coupling.", "The remaining notes are on the crystal's structure and ground state.", "The gap in r²SCAN is typically 20 to 30% too narrow, by our tests."], "structure": {"cell": {"a": 4.113, "b": 7.057, "c": 6.689}, "sites": [["Mg", "2a", 0, 0.1691, 0], ["Hg", "2b", 0.5, 0.3271, 0.4958], ["S", "2a", 0, 0.1538, 0.6341], ["S", "2b", 0.5, 0.3259, 0.1121]], "relaxed_in": "r²SCAN", "starting_structure": "a calculated one from the Alexandria database"}, "values": {"powder_d_pm_per_V": 10.3, "largest_d_with_pump_and_harmonic_polarised_alike_pm_per_V": 18.9, "light_polarised_for_that_d": "along c", "d_pm_per_V": {"d33": -18.9, "d32": 9.67, "d31": 9.15}, "refractive_indices_for_light_polarised": {"along a": 2.369, "along b": 2.307, "along c": 2.348}, "miller_ratio_pm_per_V": 0.114}, "ground_state": {"method": "r²SCAN", "program": "dft", "energy_above_hull_meV_per_atom": 35, "magnetic_order": "none"}, "notes_on_the_results": {"notes": ["Miller's ratio is the powder's d over the cube of the mean linear susceptibility. The run bounds its own numerical error at 0.01 pm/V in an entry of d."]}, "run_times": {"this_property": ["r²SCAN DFPT Raman tensors and χ⁽²⁾ with their ground state (8 atoms, 96 k-points, 360-point k-mesh for the density and further k-points of its own for the field's response): 3.0 min on 16 vCPUs (AMD EPYC)."]}}